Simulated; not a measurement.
{"formula": "SrZn2WN4", "space_group": "I-42m", "property": "Seebeck coefficient against doping and temperature", "of": {"carriers": "holes"}, "method": {"name": "Boltzmann equation at a constant relaxation time, on r²SCAN's bands with spin–orbit coupling", "program": "The DFT code and BoltzTraP2 26.3.1", "known_error": "In our only tests with gaps over 1 eV in r²SCAN, on three oxides and TiCoSb, whose gaps reach 2.2 eV, it fell short of all 14 measured coefficients, typically by a third."}, "notes": ["BoltzTraP2 interpolated the bands from 240 k-points that symmetry leaves distinct, and misses further points near the edges by about 1 meV.", "Each mass is that of one parabolic band with as many holes and the same conductivity or Seebeck coefficient.", "The values without an axis are for grains of all orientations side by side.", "While one sign of carrier conducts, the coefficient depends on how the relaxation time changes with energy, and not on its length. The second set of values has scattering in proportion to the density of states, which in doped crystals missed measurements by more, nearly always falling short, and sometimes had the wrong sign.", "Doping only moves the Fermi level in the static crystal's bands, which is crude at 10²¹ per cm³. Phonon drag and polarons are left out, and whether the crystal can be so doped or so heated isn't calculated.", "The remaining notes are on the crystal's structure and ground state.", "The gap in r²SCAN is typically 20 to 30% too narrow, by our tests."], "caution": "Some of these results are doubtful; see the notes after them.", "values": {"net_doping_per_cm3": [1e+18, 1e+19, 1e+20, 1e+21], "seebeck_coefficient_microvolt_per_K": {"300 K": [606, 409, 222, 100], "600 K": [750, 552, 358, 194], "900 K": [826, 628, 431, 245]}, "seebeck_coefficient_with_scattering_by_density_of_states_microvolt_per_K": {"300 K": [533, 336, 149, 3], "600 K": [643, 445, 250, 86], "900 K": [726, 528, 332, 158]}, "seebeck_coefficient_by_axis_microvolt_per_K": {"a": {"300 K": [605, 408, 220, 90], "600 K": [737, 539, 345, 179], "900 K": [813, 614, 418, 233]}, "c": {"300 K": [625, 428, 248, 196], "600 K": [842, 645, 451, 273], "900 K": [889, 690, 492, 295]}}, "conductivity_over_relaxation_time_1e18_per_ohm_m_s": {"300 K": [0.024, 0.24, 2.3, 17], "600 K": [0.017, 0.17, 1.7, 14], "900 K": [0.014, 0.14, 1.4, 13]}, "conductivity_over_relaxation_time_by_axis_1e18_per_ohm_m_s": {"a": {"300 K": [0.034, 0.34, 3.3, 23], "600 K": [0.023, 0.23, 2.2, 18], "900 K": [0.017, 0.17, 1.7, 15]}, "c": {"300 K": [0.0051, 0.051, 0.5, 4.8], "600 K": [0.0062, 0.062, 0.62, 6.9], "900 K": [0.0072, 0.072, 0.73, 7.6]}}, "fermi_level_below_the_valence_band_top_eV": {"300 K": [-0.12, -0.06, 0.01, 0.11], "600 K": [-0.31, -0.19, -0.07, 0.07], "900 K": [-0.53, -0.36, -0.18, 0.02]}, "conductivity_mass_in_electron_masses": {"300 K": [1.2, 1.2, 1.2, 1.7], "600 K": [1.6, 1.6, 1.7, 2.0], "900 K": [2.0, 2.0, 2.1, 2.2]}, "seebeck_mass_in_electron_masses": {"300 K": [2.4, 2.4, 2.5, 3.6], "600 K": [3.6, 3.6, 3.7, 4.5], "900 K": [4.4, 4.4, 4.4, 4.7]}, "highest_power_factor_over_relaxation_time_1e10_W_per_m_K2_s": {"300 K": 17, "600 K": 54, "900 K": 77}, "doping_at_that_power_factor_per_cm3": {"300 K": 1e+21, "600 K": 1e+21, "900 K": 1e+21}, "seebeck_coefficient_at_that_power_factor_microvolt_per_K": {"300 K": 100, "600 K": 194, "900 K": 245}, "gap_of_these_bands_eV": 2.1}, "structure": {"cell": {"a": 5.345, "c": 7.589}, "sites": [["Sr", "2a", 0, 0, 0], ["Zn", "4d", 0, 0.5, 0.25], ["W", "2b", 0, 0, 0.5], ["N", "8i", 0.1998, 0.1998, 0.3548]], "relaxed_in": "r²SCAN", "starting_structure": "a calculated one from the Alexandria database"}, "ground_state": {"method": "r²SCAN", "program": "dft", "energy_above_hull_meV_per_atom": 65, "magnetic_order": "none"}, "notes_on_the_results": {"notes": ["The bands have a gap of 2.10 eV, against a gap of 2.10 eV without spin–orbit coupling.", "Within 0.3 eV of their top, the valence bands have maxima at the zone-boundary point k = (0.5, 0.5, 0) (2 valleys) and at the zone-boundary point k = (0.5, 0.5, 0.5) (2 valleys, 0.18 eV lower). Here k is in the reciprocal axes of the conventional cell. Valleys with a barrier of under 15 meV between them count as one.", "The highest power factor is sought among the dopings of 10¹⁷ to 10²¹ per cm³ that give the coefficient the carriers' own sign, and leave the Fermi level within 0.5 eV of the gap. At 300, 600 and 900 K it is still rising at one of those limits."]}, "run_times": {"this_property": ["r²SCAN+SOC single point with band energies, 3 runs (8 atoms, 75 k-points): from 5 s (bands at 40 k-points) to 12 s (bands at 190 k-points) on 16 vCPUs (AMD EPYC), summing to 27 s.", "BoltzTraP2, band interpolation and Boltzmann transport (8 atoms, 12 bands, 240 irreducible k-points): 10 s on 4 vCPUs (AMD EPYC).", "BoltzTraP2, band interpolation and search for valleys (8 atoms, 12 bands, 240 irreducible k-points): 4 s on 4 vCPUs (AMD EPYC).", "Together these used 8.1 vCPU-minutes."]}}